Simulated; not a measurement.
{"formula": "Na3Cr3VSe8", "space_group": "R-3m", "property": "relaxed structure and formation energy", "method": {"name": "r²SCAN", "program": "dft", "known_error": "On magnetic metals in our tests, it missed measured formation enthalpies by 0.08 eV per atom and volumes by 2% on average. Its competing phases and elements may have used any of our builds. Put on one zero, their energies agreed within 0.13 meV per atom in nine of ten, but about one magnetic run in fifty ended in another state."}, "notes": ["A learned potential took the relaxation's first steps, and DFT finished it. No distortion of lower symmetry was looked for, except any that an order of spins or orbitals brings, so the crystal may be unstable against one.", "The hull is built from a list of measured and predicted phases of these elements, in the same method. Most of those were relaxed by a learned potential and then loosely by DFT, which in a few left the potential's cell as it was.", "In our tests the cohesive energies of 22 transition metals missed by 0.4 eV per atom on average, and a compound carries its elements' errors in proportion.", "A label such as Se1 counts that element's sites, in the structure's order.", "The formation energy is relative to bcc Na, antiferromagnetic bcc Cr, bcc V and trigonal Se.", "Our list of phases has no other structure of this formula, so none was compared.", "Without a U, r²SCAN can turn an insulating sulfide or selenide with moments into a metal, as r²SCAN did GaV₄S₈ in our tests, though most such metals had no gap in HSE06 either.", "r²SCAN can give a metal moments that are too large, or that the real one lacks, and can choose the wrong order."], "caution": "Some of these results are doubtful; see the notes after them.", "values": {"formation_energy_eV_per_atom": -1.03, "energy_above_hull_meV_per_atom": 25, "cohesive_energy_eV_per_atom": 3.6, "band_gap_eV": 0.0, "states_at_fermi_level_per_eV_per_atom": 0.27, "unenhanced_sommerfeld_coefficient_mJ_per_K2_per_mol_of_atoms": 0.63, "density_g_per_cm3": 4.62, "volume_Å3_per_atom": 21.77, "magnetic_order": "ferromagnetic", "kind_of_order_is_decided_in_this_method": false, "net_moment_μB_per_formula_unit": 10.0, "dimensions_of_bonding": 3, "is_polar": false, "nearest_neighbours_Å": {"Cr–Se": 2.55, "V–Se": 2.55, "Na–Se": 2.96}, "neighbours": {"Na": "6 Se (4 at 2.96 and 2 at 2.97 Å) [NaSe₆ octahedron, angles 77 to 103°]", "Cr": "6 Se at 2.55 Å [CrSe₆ octahedron]", "V": "6 Se at 2.55 Å [VSe₆ octahedron]", "Se1": "3 Cr at 2.55 Å and 3 Na at 2.97 Å", "Se2": "1 V at 2.55 Å, 2 Cr at 2.55 Å and 2 Na at 2.96 Å"}, "shortest_distances_of_other_pairs_Å": {"Na–Na": 3.69, "Cr–Cr": 3.69, "Cr–V": 3.69}, "lowest_mixture_of_other_formulas": [{"formula": "NaCrSe2", "space_group": "R-3m", "share_of_atoms": 0.8, "formation_energy_eV_per_atom": -1.105, "structure_is_from": "the Materials Project"}, {"formula": "V5Se8", "space_group": "C2/m", "share_of_atoms": 0.149, "formation_energy_eV_per_atom": -0.98, "structure_is_from": "the Materials Project"}, {"formula": "V2Se9", "space_group": "C2/c", "share_of_atoms": 0.051, "formation_energy_eV_per_atom": -0.478, "structure_is_from": "the Materials Project"}], "energy_above_that_mixture_meV_per_atom": 25}, "structure": {"cell": {"a": 7.374, "c": 20.8}, "sites": [["Na", "9d", 0.5, 0, 0.5], ["Cr", "9e", 0.5, 0, 0], ["V", "3a", 0, 0, 0], ["Se", "6c", 0, 0, 0.2659], ["Se", "18h", 0.1668, 0.8332, 0.5992]], "relaxed_in": "r²SCAN", "before_relaxation": {"source": "a calculated one from the Alexandria database", "space_group": "R-3m", "cell": {"a": 7.404, "c": 21.027}, "sites": [["Na", "9d", 0.5, 0, 0.5], ["Cr", "9e", 0.5, 0, 0], ["V", "3a", 0, 0, 0], ["Se", "6c", 0, 0, 0.267], ["Se", "18h", 0.1666, 0.8334, 0.6002]]}}, "notes_on_the_results": {"notes": ["The states at the Fermi level are averaged over about 0.1 eV. Its bands overlap so little that this average may be what gives it most of them, so they and the Sommerfeld coefficient are only rough.", "Through its 6 Se, Na shares edges with 4 Na, 4 Cr and 2 V, and corners with 6 Cr. Through its 6 Se, Cr shares edges with 4 Na, 4 Cr and 2 V, and corners with 6 Na. Through its 6 Se, V shares edges with 6 Na and 6 Cr.", "The magnetic order is undecided, since the lowest states are too close to rank with confidence.", "The V ions lie on a symmetry axis and, by a rough count from the net moment, may have their d level partly filled, and no run started from a Jahn–Teller distortion that alternates from ion to ion. So r²SCAN could have missed a gap that needs such a distortion, or an order of the orbitals or charges.", "It has no gap, as the valence and conduction bands overlap, by at least 0.10 eV."]}, "run_times": {"relaxation_and_ground_state": ["The learned potential PET-OMat, first guess at the structure, which DFT may not use (15 atoms): 9 s on 4 vCPUs (AMD EPYC).", "r²SCAN single point, 4 runs (15 atoms): from 10 s (3×3×3 k-mesh, spin-polarised) to 22 s (100 k-points, spin-polarised, light settings) on 4 vCPUs (AMD EPYC), summing to 63 s.", "r²SCAN single point, 13 runs (spin-polarised): from 8 s (15 atoms, 100 k-points, light settings) to 1.9 min (60 atoms, 64 k-points, light settings) on 16 vCPUs, summing to 6.4 min.", "r²SCAN relaxation (15 atoms, 5×5×5 k-mesh, spin-polarised, 5 steps): 11 s on 16 vCPUs (AMD EPYC).", "r²SCAN single point with band energies, 3 runs (15 atoms, 400 k-points, spin-polarised): from 18 s (bands at 15 k-points) to 26 s (bands at 90 k-points) on 16 vCPUs (AMD EPYC), summing to 65 s.", "Together these used 2.1 vCPU-hours."]}}